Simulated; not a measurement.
{"formula": "CsSmCdTe3", "space_group": "Cmcm", "property": "phonon spectrum", "method": {"name": "harmonic phonons by finite displacements in r²SCAN+rVV10", "program": "Our DFT code for the forces and phonopy 4.13 for the interpolation, with our own scripts for the force constants and sums", "known_error": "In our tests of r²SCAN on insulators without moments, the highest optical frequency at Γ, without any longitudinal shift, was typically 1.3% from the measured one (91 crystals) and the entropy at 298 K 1.2% (62), with nine in ten within about 6 and 4%, but one soft polar mode was 30% too low."}, "notes": ["The force constants are from frozen waves at 6 distinct wavevectors, on a superlattice that is at least 9 Å across.", "The LO–TO splitting is from Born charges and ε∞ found by perturbation theory in our DFT code with r²SCAN.", "The optical frequencies at Γ are without the shift of the longitudinal modes.", "On a superlattice under 10 Å across the displacements may be off by 5% or more, since it has few of the long waves on which they rest.", "The sums over the modes are given whether or not the crystal survives to each temperature, and leave out anharmonicity and thermal expansion.", "The sums also lack the part of the 4f electrons that are held in the core.", "An instability between the calculated wavevectors could be missed, as could a weak one to a uniform strain.", "The Debye temperature is that of a Debye spectrum with the same mean frequency, and can lie far from the usual one, which rests on the sound waves.", "The dispersion's lines are in the reciprocal axes of the conventional cell, and run from Γ up to the wave that doubles the primitive cell. A point with * is interpolated, which is least sure for the lowest branches, and can make a real mode imaginary. At ζ = 0 the longitudinal modes have their shift for that direction. On a superlattice under 10 Å across, a low mode with * can be off by half or more, as one was in our test of HfVGe.", "Wavevectors q are in the reciprocal axes of the conventional cell. After ≡ comes the shortest equivalent one.", "Our tests of these vibrations against measurement had no crystal with a partly filled 4f shell in the core.", "The values leave out spin–orbit coupling.", "The remaining notes are on the crystal's structure and ground state.", "Sm is calculated as trivalent, with its 4f electrons held in the core, so their moment and levels are left out. Its PAW file is pslibrary's, regenerated with an added f projector that was set by agreement with VASP.", "Sm's empty 4f level may really lie below the conduction band, and narrow the gap.", "The gap in r²SCAN+rVV10 is typically 20 to 30% too narrow, by our tests.", "With spin–orbit coupling a gap in r²SCAN+rVV10 is usually too narrow, so it needn't be nearer the real one than the gap without.", "The ground state's values with spin–orbit coupling are our DFT code's without it, plus the changes that VASP finds in r²SCAN, since our DFT code can't add it with our PAW files that hold 4f electrons in the core."], "caution": "The crystal's structure or ground state is in some doubt; see the notes after the results.", "structure": {"cell": {"a": 4.546, "b": 16.725, "c": 11.901}, "sites": [["Cs", "4c", 0, 0.2521, 0.25], ["Sm", "4a", 0, 0, 0], ["Cd", "4c", 0, 0.5403, 0.25], ["Te", "4c", 0, 0.9352, 0.25], ["Te", "8f", 0, 0.3734, 0.5489]], "relaxed_in": "r²SCAN+rVV10", "starting_structure": "a measured one from the Crystallography Open Database"}, "values": {"has_imaginary_modes": false, "highest_frequency_cm-1": 170, "optical_frequencies_at_gamma_cm-1": [27, 39, 39, 40, 46, 52, 55, 55, 56, 56, 56, 64, 66, 68, 87, 89, 95, 97, 97, 100, 107, 110, 119, 123, 124, 124, 125, 126, 134, 140, 162, 162, 165], "highest_longitudinal_frequency_at_gamma_cm-1": 170, "frequencies_at_zone_boundary_cm-1": {"q = (1, 0, 0) ≡ (0, 1, 0)": [16, 23, 24, 31, 37, 39, 43, 43, 43, 45, 52, 56, 59, 59, 66, 68, 68, 87, 88, 97, 97, 97, 100, 107, 110, 120, 123, 125, 125, 125, 126, 134, 141, 159, 169, 169], "q = (0, 0, 1/2)": [16, 16, 23, 23, 36, 36, 48, 48, 50, 50, 56, 56, 57, 57, 65, 65, 76, 76, 88, 88, 97, 97, 104, 104, 122, 122, 125, 125, 125, 125, 141, 141, 150, 150, 169, 169], "q = (1, 0, 1/2) ≡ (0, 1, 1/2)": [23, 23, 31, 31, 38, 38, 44, 44, 50, 50, 52, 52, 56, 56, 63, 63, 78, 78, 88, 88, 97, 97, 103, 103, 123, 123, 125, 125, 126, 126, 133, 133, 150, 150, 169, 169], "q = (1/2, 1/2, 0)": [35, 36, 40, 42, 44, 46, 49, 54, 54, 55, 58, 59, 61, 70, 72, 78, 80, 88, 90, 94, 98, 107, 110, 110, 114, 117, 119, 122, 126, 127, 131, 137, 145, 148, 158, 167], "q = (1/2, 1/2, 1/2)": [38, 38, 40, 40, 48, 48, 51, 51, 56, 56, 60, 60, 68, 68, 74, 74, 80, 80, 91, 91, 102, 102, 108, 108, 118, 118, 123, 123, 126, 126, 139, 139, 141, 141, 163, 163]}, "dispersion_cm-1": {"(ζ, 0, 0)": {"ζ = 0": [0, 0, 0, 27, 39, 39, 40, 46, 52, 55, 55, 56, 56, 56, 64, 66, 68, 87, 89, 95, 97, 100, 107, 110, 119, 119, 123, 124, 124, 125, 134, 140, 150, 162, 162, 166], "ζ = 1/2*": [37, 38, 39, 40, 43, 46, 49, 51, 55, 57, 59, 59, 61, 70, 73, 78, 80, 88, 89, 94, 97, 107, 110, 111, 114, 117, 119, 122, 126, 127, 131, 137, 145, 148, 158, 167], "ζ = 1": [16, 23, 24, 31, 37, 39, 43, 43, 43, 45, 52, 56, 59, 59, 66, 68, 68, 87, 88, 97, 97, 97, 100, 107, 110, 120, 123, 125, 125, 125, 126, 134, 141, 159, 169, 169]}, "(0, ζ, 0)": {"ζ = 0": [0, 0, 0, 27, 39, 39, 40, 46, 52, 55, 55, 56, 56, 56, 64, 66, 77, 87, 89, 95, 97, 97, 100, 107, 110, 120, 123, 124, 124, 125, 126, 138, 140, 162, 166, 169], "ζ = 1/2*": [11, 15, 20, 26, 39, 40, 41, 41, 48, 50, 54, 54, 58, 59, 65, 66, 73, 87, 89, 96, 97, 97, 100, 107, 110, 120, 123, 124, 125, 125, 126, 136, 141, 160, 168, 169], "ζ = 1": [16, 23, 24, 31, 37, 39, 43, 43, 43, 45, 52, 56, 59, 59, 66, 68, 68, 87, 88, 97, 97, 97, 100, 107, 110, 120, 123, 125, 125, 125, 126, 134, 141, 159, 169, 169]}, "(0, 0, ζ)": {"ζ = 0": [0, 0, 0, 27, 39, 39, 40, 46, 52, 55, 56, 56, 56, 56, 64, 68, 69, 87, 89, 95, 97, 97, 100, 107, 119, 123, 124, 124, 125, 126, 134, 140, 146, 162, 162, 170], "ζ = 1/4*": [8, 12, 21, 25, 32, 42, 43, 44, 51, 54, 56, 56, 56, 57, 64, 67, 70, 87, 87, 88, 97, 97, 102, 106, 120, 123, 124, 125, 125, 126, 136, 142, 146, 156, 166, 170], "ζ = 1/2": [16, 16, 23, 23, 36, 36, 48, 48, 50, 50, 56, 56, 57, 57, 65, 65, 76, 76, 88, 88, 97, 97, 104, 104, 122, 122, 125, 125, 125, 125, 141, 141, 150, 150, 169, 169]}}, "density_of_states": {"bin_width_cm-1": 10, "percent_of_modes": [0, 1, 3, 7, 10, 13, 8, 6, 5, 7, 6, 5, 13, 5, 5, 2, 5]}, "mean_frequency_cm-1": 88, "mean_frequency_by_element_cm-1": {"Cs": 53, "Sm": 91, "Cd": 98, "Te": 96}, "debye_temperature_of_the_mean_frequency_K": 169, "widest_gap_cm-1": 0, "zero_point_energy_meV_per_atom": 16.4, "vibrational_free_energy_meV_per_atom": {"50 K": 14, "100 K": 5, "200 K": -29, "298 K": -74, "600 K": -259, "1000 K": -565}, "vibrational_entropy_J_per_K_mol_atoms": {"50 K": 11.0, "100 K": 23.9, "200 K": 39.8, "298 K": 49.5, "600 K": 66.7, "1000 K": 79.5}, "isochoric_heat_capacity_J_per_K_mol_atoms": {"50 K": 15.1, "100 K": 21.5, "200 K": 24.0, "298 K": 24.5, "600 K": 24.8, "1000 K": 24.9}, "isochoric_specific_heat_at_298_K_J_per_g_K": 0.189, "mean_on_site_force_constant_N_per_m": {"Cs": 24, "Sm": 86, "Cd": 79, "Te": 80}, "rms_displacement_along_one_axis_at_298_K_Å": {"Cs": 0.163, "Sm": 0.118, "Cd": 0.135, "Te": 0.12}, "rms_displacement_along_one_axis_at_0_K_Å": {"Cs": 0.052, "Sm": 0.04, "Cd": 0.046, "Te": 0.042}, "rms_displacement_by_axis_at_298_K_Å": {"Cs": {"a": 0.149, "b": 0.146, "c": 0.192}, "Sm": {"a": 0.104, "b": 0.139, "c": 0.108}, "Cd": {"a": 0.129, "b": 0.155, "c": 0.12}, "Te": {"a": 0.115, "b": 0.128, "c": 0.118}}}, "ground_state": {"method": "r²SCAN+rVV10", "program": "our DFT code", "energy_above_hull_meV_per_atom": 0, "magnetic_order_without_4f_moments": "none"}, "notes_on_the_results": {"notes": ["The zone's boundary is listed only where a wave doubles the cell. The softest mode there has 53% of its kinetic energy on Te, 28% on Sm and 15% on Cd, and moves the atoms mostly along c.", "The spectrum has no gap wider than 6 cm⁻¹.", "The remaining notes are on the crystal's structure and ground state.", "The ground state's band edges weren't searched for again with spin–orbit coupling, so its gap with that may be too wide."]}, "run_times": {"this_property": ["Our DFT code, r²SCAN+rVV10 single point (12 atoms, 80 k-points): 35 s on 4 vCPUs (AMD EPYC).", "Our DFT code, r²SCAN+rVV10 single point, 55 runs: from 14 s (12 atoms, 80 k-points) to 55 s (24 atoms, 40 k-points) on 16 vCPUs (AMD EPYC), summing to 34 min.", "Our DFT code, r²SCAN DFPT permittivity and Born charges with their ground state (12 atoms, 48 k-points, 256-point k-mesh for the field's response in a reduced basis): 5.4 min on 16 vCPUs (AMD EPYC).", "phonopy, phonon spectrum and thermal properties from given force constants (12 atoms): 3 s on 4 vCPUs (AMD EPYC).", "phonopy, phonon density of states from given force constants (12 atoms): 2 s on 4 vCPUs (Intel Xeon).", "phonopy, phonon dispersion from given force constants (12 atoms): 2 s on 4 vCPUs (Intel Xeon).", "Together these used 10 vCPU-hours."]}}